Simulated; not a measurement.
{"formula": "Sn6SeS5", "space_group": "C2/m", "property": "Bader charges", "method": {"name": "r²SCAN+rVV10, with Bader's analysis of the density", "program": "our DFT code", "known_error": "In our tests on over 100 crystals, our DFT code's and VASP's mean charges of an element differed by 0.01 e in the median, and by about 0.3 e at most, in perchlorates, where our DFT code's match a calculation with all the electrons."}, "notes": ["A Bader charge is not an oxidation state: in a salt it's usually smaller, and in an alloy it also counts how the atoms share the space.", "Our own script averages the atoms' charges, and gives any maximum of the density on a bond between two like atoms of a non-metal or metalloid to those atoms.", "Electrons between the atoms, as in an electride, count as an atom's unless the density has a maximum there.", "The values leave out spin–orbit coupling.", "The remaining notes are on the crystal's structure and ground state.", "The ground state's two gaps alone don't show whether spin–orbit coupling has inverted the bands."], "caution": "The crystal's structure or ground state is in some doubt; see the notes after the results.", "structure": {"cell": {"a": 7.109, "b": 12.351, "c": 7.121, "beta": 109.59}, "sites": [["Sn", "4i", 0.2536, 0, 0.7425], ["Sn", "8j", 0.2457, 0.3301, 0.7487], ["Se", "2a", 0, 0, 0], ["S", "2d", 0, 0.5, 0.5], ["S", "4g", 0, 0.3302, 0], ["S", "4h", 0, 0.1619, 0.5]], "relaxed_in": "r²SCAN+rVV10", "starting_structure": "a calculated one from the Alexandria database"}, "values": {"mean_charges_e": {"Sn": 1.03, "Se": -0.92, "S": -1.05}, "mean_basin_volumes_Å3": {"Sn": 22.2, "Se": 29.1, "S": 26.4}}, "ground_state": {"method": "r²SCAN+rVV10", "program": "our DFT code", "energy_above_hull_meV_per_atom": 86, "magnetic_order": "none"}, "notes_on_the_results": {"notes": ["The remaining notes are on the crystal's structure and ground state.", "The ground state's bands, in r²SCAN+rVV10, touch or overlap only slightly, and that functional can close a real gap."]}, "run_times": {"this_property": ["Our DFT code, r²SCAN+rVV10 single point with Bader charges (12 atoms, 135 k-points): 10 s on 16 vCPUs (AMD EPYC)."]}}